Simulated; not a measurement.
{"series": "As in place of the Si on the dangling bonds in a stack of SiO₂ on the polar faces of 4H-SiC", "what_changes": "the site", "about": "These values are gathered from the members' own records, and the series may have further members that aren't given here. A pair of members is compared in the methods that have both. The methods disagree on it if two put it in opposite orders, each by more than any stated margin, and it's otherwise too close to tell if one is within that margin. Signs are counted likewise. A percentage is null where the mean size is within the margin. Agreement between methods doesn't show that they're right.", "quantities": [{"quantity": "the energy that passivation takes up, in eV, with atoms exchanged with their elements and the Fermi level at mid-gap in 4H-SiC", "methods_and_checks": ["Plane-wave PAW DFT, with waves that fade out about a cutoff of 510 eV and end at 561, the one k-point (¼, ¼, ¼) and 0.01 eV of Gaussian smearing. The meta-GGA r²SCAN and the screened hybrid HSE06 each relaxed all the atoms, at a fixed lattice. The learned potential PET-MAD proposed the forms. Each defect is in its lowest held charge, and a group such as OH is whole unless a note says otherwise. A layer's band edges are calculated apart, in the same functional on a k-mesh, and lined up by the potential at its inner atoms. They are the bulk material's, and lack a thin layer's confinement, though a monolayer's are those of the lone sheet. A crystal's have r²SCAN's shift from spin–orbit coupling, which nothing else has, and a glass's lie in the tails of its bands. Against 10 measured activation energies of H₂'s reaction with dangling bonds and of the H's loss, with zero-point terms, HSE06 was 0.35 eV off on average (16% of their size). That missed our marks, but beat predicting no change between like cases. The others' mean misses were: HISS 0.36 eV (17%), r²SCAN 0.39 eV (18%). At the Si and Ge of a channel, its barriers counted from H₂ in the gas were on average 0.33 eV too low (21%), and its energies to free an H atom 0.48 eV too high (18%). Some of the measured barriers count from H₂ dissolved in the oxide, which could move that first error by 0.1 eV (6%) either way. Those are all in Si, SiGe, SiC or SiO₂, and no other material's, passivant's or step's energy was checked. r²SCAN's anharmonic X–H stretches were on average 2.6% from 12 measured ones, some of them on free surfaces. That failed our check, as it did no better between like cases than predicting no change. Against 10 measured levels of dangling bonds at Si and SiC under SiO₂, HSE06 was 0.58 eV off on average (28% of the gap). That failed our check, as it did no better between like cases than predicting no change. On Si its +1/0 levels were on average 0.31 eV too low (28%), and its 0/−1 levels 0.13 eV too high (12%). On SiC those of a C adatom over a second-layer C, which may not be the measured centre, were 2.01 eV too high (62%). On the hollow site, which was tried afterwards, its +1/0 level was 0.43 eV too low (13%), and its 0/−1 level 0.92 eV too high (28%). Against 46 measured levels of main-group defects in bulk crystals, placed in the middle of such stacks' channels, HSE06 gave a value for 43, and was 0.13 eV off on average (7% of the gap). That missed our marks, but beat predicting no change between like cases. Against 24 measured levels of transition metals placed likewise, HSE06 was 0.18 eV off on average (13% of the gap). That passed our check. Against 9 measured levels in insulators, which are less surely assigned, HSE06 gave a value for 7, and was 0.54 eV off on average (8% of the insulator's calculated gap), mostly too low. That missed our marks, but beat predicting no change between like cases. Against 36 measured valence offsets at insulators, HSE06 was 0.73 eV off on average (36% of their size), mostly too low. That missed our marks, but beat predicting no change between like cases. HSE06's isotropic hyperfine couplings were a median of 22% from 9 measured ones. That missed our marks, but beat predicting no change between like cases. For SiO₂ on the polar faces of 4H-SiC, the HSE06 barrier for holes from 4H-SiC into amorphous SiO₂, at its (0001) face, is 0.64 eV (23%) under the median of 4 laboratories' measurements, which span 1.1 eV. For SiO₂ on the polar faces of 4H-SiC, the HSE06 barrier for electrons from the valence edge of 4H-SiC into amorphous SiO₂, at its (0001) face, is 0.72 eV (12%) under one laboratory's measurement."], "members": [{"member": "a dangling bond on Si, backed by three C, at H183, 0.8 Å into the 4H-SiC from interface 1, the Si face, (0001), of 4H-SiC under SiO₂", "note": "At mid-gap HSE06 has the charge +1 when bare, and 0 with the passivant.", "HSE06": 0.33, "HISS": 0.34, "r²SCAN": 0.26}, {"member": "a dangling bond on Si, backed by three O, at H189, 4.6 Å into the amorphous SiO₂ from interface 1, the Si face, (0001), of 4H-SiC under SiO₂", "note": "At mid-gap HSE06 has the charge +1 when bare, and 0 with the passivant.", "HSE06": 1.94, "HISS": 2.2, "r²SCAN": 1.78}], "agreement": {"margin": 0.05, "all methods": {"on_each_member's_sign": {"agree": 2, "disagree": 0}, "on_each_pair's_order": {"agree": 1, "disagree": 0}}, "HISS against HSE06": {"on_each_member's_sign": {"agree": 2, "disagree": 0}, "on_each_pair's_order": {"agree": 1, "disagree": 0}, "mean_difference": 0.135, "mean_absolute_difference_as_percent_of_the_mean_size": 11.9, "mean_absolute_difference_in_changes_between_members_as_percent_of_their_mean_size": 15.5}, "r²SCAN against HSE06": {"on_each_member's_sign": {"agree": 2, "disagree": 0}, "on_each_pair's_order": {"agree": 1, "disagree": 0}, "mean_difference": -0.115, "mean_absolute_difference_as_percent_of_the_mean_size": 10.1, "mean_absolute_difference_in_changes_between_members_as_percent_of_their_mean_size": 5.6}}}]}